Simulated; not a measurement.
{"formula": "Ba2YSb2", "space_group": "Ibam", "property": "magnetic moments under pressure", "method": {"name": "r²SCAN+rVV10, from cells of slightly less and more volume with the shape and atoms relaxed, at 0 K", "program": "dft", "known_error": "In our tests of r²SCAN on three strongly magnetic metals, the net moment's fall with pressure was within 12% of the measured one in two of them, but three times too small in YFe₂, and in 29 crystals whose d ln m/d ln V was 1 or more, another meta-GGA found no magnetic order in half, and typically differed by a factor of two in the rest."}, "notes": ["The values leave out spin–orbit coupling.", "The remaining notes are on the crystal's structure and ground state.", "r²SCAN+rVV10 can give a metal moments that are too large, or that the real one lacks, and can choose the wrong order."], "caution": "The crystal's structure or ground state is in some doubt; see the notes after the results.", "values": {"log_moment_slope_with_log_volume": 1.07, "hydrostatic_bulk_modulus_GPa": 33.1}, "structure": {"cell": {"a": 8.214, "b": 14.021, "c": 7.085}, "sites": [["Ba", "8j", 0.1573, 0.354, 0], ["Y", "4a", 0, 0, 0.25], ["Sb", "8j", 0.2351, 0.1108, 0]], "relaxed_in": "r²SCAN+rVV10", "starting_structure": "a calculated one from the Alexandria database"}, "ground_state": {"method": "r²SCAN+rVV10", "program": "dft", "energy_above_hull_meV_per_atom": 113, "magnetic_order": "antiferromagnetic", "kind_of_order_is_decided_in_this_method": false}, "notes_on_the_results": {"notes": ["With 2% less and more volume (steps of 0.02 in ln V), and the shape and atoms relaxed, in the same magnetic order, the pressure changes by +0.68 and −0.64 GPa, which is a bulk modulus of 33.1 GPa. Each 1% of volume changes a by 0.50%, b by 0.26% and c by 0.24%.", "The integral of the spin density's size, which is 0.20 μB per atom, changes by −2.32% when squeezed and by +1.96% when stretched, so d ln m/d ln V is 1.07.", "The remaining notes are on the crystal's structure and ground state.", "The magnetic order is undecided, since the lowest states are too close to rank with confidence."]}, "run_times": {"this_property": ["r²SCAN+rVV10 relaxation in a fixed cell, 8 runs (20 atoms, 108 k-points, spin-polarised): from 33 s (1 step) to 2.0 min (4 steps) on 16 vCPUs, summing to 11 min."]}}